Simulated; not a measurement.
{"material": "amorphous Sb₄₄Se₅₆", "family": "infrared chalcogenide glasses", "design": {"base": "Se", "second": "Sb", "second_percent": 44, "third": null, "third_percent": 0, "fourth": null, "fourth_percent": 0}, "nominal_atomic_percent": {"Sb": 44.0, "Se": 56.0}, "method": "One cell of this glass, which learned potentials quenched from the melt and DFT then relaxed. One cell's values scatter about the glass's. The melts were cooled under a load, which was chosen to bring six trial glasses near their measured densities. So fast a quench leaves more disorder than a real glass has, and the composition may really crystallise or unmix. VASP then calculated the cells in r²SCAN+rVV10 at one k-point, without spin. A cell counts as relaxed if no force is over 0.15 eV/Å. A learned potential proposes how the ions follow a strain or a field, and directions in which it slides are pinned. That can leave one cell's modulus a fifth too high. The moduli are Voigt's averages, an upper bound. Neighbours are counted within 0.4 Å of the sum of their covalent radii but not across four-membered rings, and their means are over the atoms. The mean bond length averages each kind of bond's median. The formation energy is from the elements' crystals and molecules, whose runs had their own cutoff and k-meshes, with no correction. The electrons' responses are plain r²SCAN's. The spectrum is of independent electrons on a finer mesh, with the empty bands raised by HSE06's shift. Tauc's line is fitted where α is 100,000 to 400,000 per cm. The index is at 1550 nm, from that spectrum alone. The index leaves out the defects' absorption, below the Tauc gap or under 0.25 eV in r²SCAN. A nearly gapless cell's index can be a fifth from the others'.", "check_against_measurements": {"summary": "Against measurements on chalcogenide films and glasses, this method's mean error, and its root-mean-square error in a change, were: density 3% low and 4% (32 cases, and 1 with no value); Young's modulus 14% low and 20% (32 cases); index 7% high and 11% (18 cases); dielectric constant κ 4% high and 24% (8 cases, and 2 with no value); Tauc gap 22% low and 29% (27 cases). Over amorphous materials of all sorts, they were 1% high and 2% for 50 bond lengths, and 1% high and 13% for 53 coordination numbers. Between like materials the Tauc gap did no better than predicting no change. There were too few cases to judge dielectric constant κ. No formation energy or thermal conductivity was compared.", "properties": {"density": {"bar": "met", "least_change_taken_as_resolved": "10%"}, "Young's modulus": {"bar": "missed, with an error in a change of 20%, against a bar of 13% and 44% for predicting no change", "least_change_taken_as_resolved": "22%"}, "refractive index": {"bar": "missed, with an error in a change of 11%, against a bar of 3.5% and 22% for predicting no change", "least_change_taken_as_resolved": "13%"}, "mean bond length": {"bar": "missed, with an error in a change of 2.7% among films, against a bar of 2% and 22% for predicting no change", "least_change_taken_as_resolved": "4%"}, "mean coordination number": {"bar": "missed, with an error in a change of 13% (15% among films), against a bar of 10% and 69% for predicting no change", "least_change_taken_as_resolved": "17%"}}, "failed": {"Tauc gap, between like materials": "an error in a change of 29%, against a bar of 9% and 24% for predicting no change"}}, "atoms_in_the_cell": {"Sb": 44, "Se": 56}, "density_g_per_cm3": 5.269, "youngs_modulus_gpa": 20.647, "mean_coordination": 2.56, "mean_bond_length_angstrom": 2.658, "formation_energy_ev_per_atom": -0.167, "bulk_modulus_gpa": 15.569, "shear_modulus_gpa": 8.072, "failures": [], "structure_from_the_learned_potential": {"cubic_cell_side_angstrom": 14.37, "positions_angstrom": {"Sb": [[6.753, 9.645, 13.943], [5.799, 5.277, 10.321], [5.801, 2.409, 13.98], [8.646, 9.463, 5.519], [8.859, 3.463, 5.219], [3.163, 1.381, 3.789], [1.256, 5.888, 7.663], [4.605, 12.644, 8.25], [13.545, 1.702, 4.992], [7.506, 13.934, 4.802], [11.285, 14.07, 9.133], [1.748, 2.08, 11.841], [14.369, 12.228, 3.599], [10.338, 6.488, 2.93], [0.483, 2.203, 8.115], [12.737, 4.003, 3.376], [14.11, 2.879, 1.059], [7.728, 0.431, 11.026], [12.552, 10.203, 1.051], [5.295, 5.399, 6.453], [4.924, 1.853, 7.076], [0.162, 9.079, 6.4], [0.887, 12.6, 8.943], [11.06, 1.52, 12.637], [1.839, 5.789, 11.222], [7.832, 5.641, 14.184], [12.339, 10.908, 6.904], [3.893, 13.232, 12.313], [9.094, 6.417, 7.808], [13.132, 9.985, 12.606], [14.35, 13.41, 13.205], [3.888, 4.963, 2.148], [10.365, 2.472, 2.78], [4.565, 9.22, 11.073], [2.643, 7.889, 0.153], [8.825, 11.728, 1.899], [6.35, 8.577, 3.962], [8.901, 12.123, 11.09], [9.737, 0.845, 6.25], [4.818, 12.442, 4.201], [11.847, 7.592, 10.008], [2.064, 8.733, 3.204], [4.459, 9.185, 6.151], [11.869, 6.083, 13.463]], "Se": [[2.251, 11.151, 4.494], [13.55, 4.123, 13.213], [4.036, 6.843, 12.438], [4.938, 7.222, 1.435], [11.252, 0.331, 4.14], [8.598, 7.615, 1.375], [12.481, 6.902, 1.461], [10.431, 8.747, 8.172], [1.389, 3.343, 5.969], [14.346, 7.732, 13.002], [5.845, 2.15, 4.661], [4.25, 10.306, 13.48], [9.356, 11.841, 4.768], [5.566, 11.973, 10.61], [4.255, 13.981, 2.221], [5.602, 7.583, 7.852], [6.736, 0.243, 7.892], [3.142, 0.01, 6.029], [11.271, 13.252, 11.744], [1.502, 5.906, 1.57], [0.559, 11.371, 1.048], [10.666, 5.076, 6.216], [9.67, 1.691, 9.8], [2.596, 10.786, 8.319], [7.614, 12.062, 13.773], [13.202, 11.013, 9.379], [13.967, 12.982, 6.439], [1.704, 11.864, 11.721], [6.998, 5.933, 4.614], [12.376, 2.405, 7.384], [13.983, 0.771, 11.098], [0.709, 0.29, 2.943], [13.337, 6.853, 6.95], [1.917, 0.589, 14.008], [6.952, 4.09, 8.156], [10.796, 9.071, 11.956], [3.51, 4.274, 9.724], [10.092, 5.663, 10.111], [3.658, 0.816, 10.581], [10.066, 4.312, 14.361], [13.941, 8.806, 3.866], [11.21, 12.432, 1.045], [6.887, 3.852, 1.512], [6.959, 3.506, 11.85], [3.578, 3.72, 14.188], [5.739, 10.768, 2.451], [14.309, 4.402, 9.461], [7.101, 8.742, 11.486], [9.485, 12.368, 8.475], [10.71, 8.812, 4.052], [6.246, 11.06, 7.094], [12.399, 0.917, 0.565], [2.833, 7.028, 5.008], [8.128, 14.213, 2.267], [1.627, 7.737, 9.572], [8.69, 0.891, 13.491]]}}, "structure_relaxed_by_dft": {"cubic_cell_side_angstrom": 14.553, "positions_angstrom": {"Sb": [[7.092, 9.749, 13.726], [5.908, 5.53, 10.644], [5.873, 2.559, 14.039], [8.679, 9.273, 5.657], [8.721, 3.679, 5.616], [2.963, 1.025, 3.291], [1.256, 5.886, 7.718], [4.358, 12.913, 8.333], [13.508, 1.497, 5.155], [7.482, 13.826, 4.59], [11.793, 0.017, 9.286], [1.78, 2.365, 12.139], [0.02, 12.051, 3.57], [10.255, 6.354, 2.923], [0.522, 2.198, 8.238], [12.69, 3.912, 3.71], [14.034, 2.843, 1.297], [8.048, 0.419, 11.237], [13.11, 10.095, 0.871], [5.347, 5.545, 6.82], [5.077, 1.896, 6.329], [0.048, 9.093, 6.541], [0.58, 12.799, 8.783], [11.289, 1.503, 12.965], [1.905, 6.042, 11.346], [7.925, 5.75, 14.278], [12.291, 10.821, 6.97], [3.964, 13.676, 12.475], [9.092, 6.616, 8.093], [13.528, 10.139, 12.571], [0.179, 13.681, 13.459], [3.894, 5.147, 1.953], [10.191, 2.537, 3.219], [4.546, 9.743, 11.162], [2.677, 8.216, 0.081], [9.434, 11.458, 2.232], [6.371, 8.619, 4.004], [9.287, 12.319, 11.361], [9.076, 0.642, 6.65], [4.879, 12.349, 4.016], [11.921, 7.683, 10.268], [2.125, 8.787, 3.313], [4.516, 9.404, 6.249], [11.964, 6.098, 13.782]], "Se": [[2.325, 11.163, 4.645], [13.668, 4.15, 13.62], [3.998, 7.264, 12.49], [4.946, 7.405, 1.34], [11.097, 0.417, 4.524], [8.666, 7.667, 1.363], [12.487, 6.835, 1.649], [10.583, 8.958, 8.446], [1.226, 3.333, 6.069], [0.031, 7.859, 13.239], [6.349, 1.738, 4.09], [4.609, 10.617, 13.66], [9.441, 11.651, 4.891], [5.503, 12.42, 10.661], [4.178, 13.732, 1.936], [5.754, 7.842, 7.953], [6.609, 0.63, 7.957], [3.295, 14.539, 5.686], [11.528, 13.419, 12.096], [1.548, 6.123, 1.267], [0.864, 11.319, 1.132], [10.636, 5.167, 6.533], [9.938, 1.774, 10.01], [2.498, 11.043, 8.419], [8.124, 12.156, 13.702], [13.224, 11.111, 9.421], [13.943, 12.971, 6.438], [1.851, 12.214, 11.957], [7.092, 5.692, 4.818], [12.482, 2.212, 7.666], [14.232, 0.873, 11.471], [0.539, 0.12, 2.935], [13.496, 6.811, 6.968], [2.014, 0.824, 14.269], [7.114, 4.43, 8.501], [11.107, 9.243, 12.237], [3.648, 4.526, 9.895], [10.007, 5.91, 10.452], [3.671, 1.131, 10.816], [10.108, 4.37, 0.019], [14.137, 8.946, 3.949], [11.893, 12.278, 1.723], [6.887, 4.017, 1.418], [7.109, 3.583, 11.965], [3.712, 3.996, 14.093], [6.249, 10.738, 2.439], [0.043, 4.384, 9.598], [7.104, 9.141, 11.188], [10.039, 13.129, 7.954], [10.736, 8.576, 4.202], [6.113, 11.456, 7.109], [12.353, 0.889, 0.756], [2.881, 7.111, 5.148], [8.53, 13.923, 2.236], [1.566, 7.854, 9.575], [8.818, 0.982, 13.675]]}}, "run_times": ["melt and quench on a learned NEP in LAMMPS, and an anneal on PET-MAD-S 1.6, 6 runs (100 atoms): 1,279 to 1,336 s each on 4 vCPUs (Intel Xeon).", "r²SCAN+rVV10 relaxation in VASP, 6 runs (100 atoms): 529 to 1,456 s each on 16 vCPUs (AMD EPYC, Intel Xeon).", "r²SCAN response to a field in VASP, 4 runs (100 atoms): 1,819 to 2,669 s each on 16 vCPUs (AMD EPYC, Intel Xeon).", "r²SCAN+rVV10 force constants in VASP, 4 runs (100 atoms): 430 to 772 s each on 16 vCPUs (AMD EPYC, Intel Xeon).", "r²SCAN+rVV10 elastic constants in VASP, 6 runs (100 atoms): 702 to 1,080 s each on 16 vCPUs (AMD EPYC, Intel Xeon).", "HSE06 levels in VASP, 4 runs (100 atoms): 176 to 412 s each on 16 vCPUs (AMD EPYC, Intel Xeon).", "r²SCAN optical spectrum in VASP, 4 runs (100 atoms): 327 to 624 s each on 16 vCPUs (AMD EPYC, Intel Xeon)."]}